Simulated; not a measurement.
{"formula": "C15H11FO", "space_group": "Cc", "property": "refractive index and optical absorption", "method": {"name": "r²SCAN+rVV10 by independent particles, moved to HSE06's gap, without excitons, local fields, phonons or spin–orbit coupling", "program": "dft", "known_error": "In our tests on three crystals of molecules or rare-gas atoms the refractive index was 6 to 9% too high, partly because their relaxed cells are denser than the measured ones."}, "notes": ["Local fields, which are strong in a molecule or a molecular ion, would lower the index most along its bonds, and can halve the birefringence, though they hardly changed a carbonate's.", "The onsets rest on HSE06's gap, which is too narrow in such crystals, and leave out excitons, which lower a real edge and so take back much of that error, or reverse it. In our two tests, that gap lay 0.3 and 0.4 eV above the measured edge of absorption.", "The remaining notes are on the crystal's structure and ground state.", "In a crystal of molecules, the gap in r²SCAN+rVV10 was typically 35 to 45% narrower than by G₀W₀ in our tests."], "structure": {"cell": {"a": 24.689, "b": 5.624, "c": 7.518, "beta": 94.04}, "sites": [["C", "4a", 0, 0.0077, 0], ["C", "4a", 0.0202, 0.44, 0.1722], ["C", "4a", 0.0519, 0.0735, 0.0633], ["C", "4a", 0.0632, 0.2871, 0.1494], ["C", "4a", 0.1729, 0.268, 0.8656], ["C", "4a", 0.194, 0.4532, 0.9723], ["C", "4a", 0.205, 0.0724, 0.8319], ["C", "4a", 0.247, 0.4415, 0.0462], ["C", "4a", 0.2581, 0.0603, 0.9063], ["C", "4a", 0.2796, 0.2447, 0.0143], ["C", "4a", 0.3356, 0.2406, 0.1026], ["C", "4a", 0.3723, 0.0439, 0.0643], ["C", "4a", 0.4241, 0.0525, 0.1326], ["C", "4a", 0.4574, 0.3387, 0.5249], ["C", "4a", 0.4669, 0.1185, 0.6096], ["H", "4a", 0.0275, 0.3917, 0.7403], ["H", "4a", 0.1044, 0.3295, 0.1977], ["H", "4a", 0.1314, 0.2757, 0.8084], ["H", "4a", 0.1692, 0.3933, 0.4981], ["H", "4a", 0.189, 0.0709, 0.2473], ["H", "4a", 0.2639, 0.4174, 0.6311], ["H", "4a", 0.282, 0.0959, 0.3811], ["H", "4a", 0.3577, 0.1029, 0.4809], ["H", "4a", 0.4166, 0.3902, 0.4772], ["H", "4a", 0.4358, 0.2088, 0.2108], ["H", "4a", 0.4935, 0.3386, 0.9333], ["O", "4a", 0.3501, 0.3998, 0.2082], ["F", "4a", 0.0931, 0.0794, 0.5414]], "relaxed_in": "r²SCAN+rVV10", "starting_structure": "a measured one from the Crystallography Open Database"}, "values": {"refractive_index_at_long_wavelengths": 1.9, "electronic_permittivity": 3.61, "refractive_index_at_589_nm": 2.02, "refractive_index_at_589_nm_by_polarisation": {"at 9° from c": 1.66, "along b": 1.99, "nearly perpendicular to the bc plane": 2.34}, "birefringence_at_long_wavelengths": 0.525, "birefringence_at_589_nm": 0.677, "abbe_number": 8.7, "onset_of_direct_absorption_at_1_per_μm_eV": 3.28, "onset_above_band_gap_eV": 0.0, "onset_of_direct_absorption_at_10_per_μm_eV": 3.41, "direct_absorption_at_589_nm_per_μm": 0, "efficiency_of_an_ideal_solar_cell_0.5_μm_thick_by_direct_absorption_percent": 2.3}, "ground_state": {"method": "r²SCAN+rVV10", "program": "dft", "energy_above_hull_meV_per_atom": 218, "magnetic_order": "none"}, "notes_on_the_results": {"notes": ["Every transition is moved up by 0.69 eV, which makes the least direct gap 3.28 eV, as in HSE06. That is also its band gap.", "The transition across r²SCAN+rVV10's least direct gap, at Γ, is weak: its Kane energy 2|p|²/m is 0.39 eV, as a mean over polarisations. The first transition at that point whose mean Kane energy is 1 eV or more lies 0.35 eV higher.", "Some polarisation reaches 1 per μm at 3.28 eV, and at 3.50 eV all of them do, a spread of 0.22 eV. The first polarisation lies along b and the last along c, 90° apart.", "Up to 10 eV, the mean ε₂, smoothed by 0.1 eV, has peaks of 6.9 at 3.6 eV, 2.2 at 4.1 eV, 4.5 at 6.1 eV and 1.2 at 7.7 eV."]}, "run_times": {"this_property": ["HSE06 single point with band energies (56 atoms, 25 k-points, bands at 6 k-points): 48 s on 16 vCPUs (AMD EPYC).", "r²SCAN+rVV10 single point with independent-particle optics (56 atoms, 36 k-points, 214 bands, k·p interpolation between the k-points): 44 s on 16 vCPUs (AMD EPYC).", "r²SCAN+rVV10 single point with independent-particle optics (56 atoms, 36 k-points, 1 k-point for the optics, 77 empty bands): 33 s on 16 vCPUs (AMD EPYC).", "Together these used 33 vCPU-minutes."]}}